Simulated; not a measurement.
{"formula": "GaAlN2", "space_group": "Pmc2_1", "property": "barrier to an ion's migration", "of": {"ion": "N", "charge": -3, "mechanism": "vacancy", "path": "the easiest"}, "method": {"name": "HSE06 in a supercell, on paths from nudged elastic bands in the learned potential PET-MAD", "program": "The DFT code, with UPET 0.3.1 and ASE 3.30 for the paths", "known_error": "In our tests on 21 barriers of charged defects in insulators, nearly all of them vacancies, HSE06 missed the measured one by 0.16 eV on average and was too low in 17, where r²SCAN missed by 0.13 eV; none of those had a charge of over 2, for which supercells err more; the highest of those barriers is about 2.7 eV."}, "notes": ["The barrier is the least energy, above the lowest form of one isolated vacancy, at which the hops that were found join into an endless path. The energy to make the vacancy, its binding to other defects, and zero-point motion are left out.", "The potential's own values come from structures that the learned potential PET-MAD relaxed and DFT didn't. The potential was trained on r²SCAN, and has no notion of charge.", "HSE06 samples the supercell's whole zone with one special k-point.", "The limiting hop is that of DFT's path, and needn't be the one that sets the potential's own barrier.", "An element's sites are numbered in the order in which the structure lists them.", "Fixed settings of the search for hops, unless a run says otherwise: BFGS relaxes the defect's forms to 0.015 eV/Å or for 150 steps, whichever comes first. A band starts with 5 to 9 images between its ends, and has springs of 1 eV/Å² and the improved tangent. FIRE moves it to 0.3 eV/Å or for 25 steps, and then, with its top image climbing and looser limits for the others, to 0.04 eV/Å or for 80 steps. A band that passes a resting place is split there. A top image that hasn't settled is then moved on its own, by BFGS. A hop is given up if its ends relax to other places, if over 0.12 eV/Å is left on its top image, or if an atom jumps over 2.2 Å between images. In a larger cell BFGS relaxes each form and saddle to 0.01 eV/Å or for 110 steps, with a saddle kept from moving along its band. Any band still running 120 minutes into the search is stopped, and so is any relaxation at 180 minutes.", "Fixed settings of DFT's correction of a hop: it takes up to 10 quasi-Newton steps, which start from the potential's force constants and move no atom over 0.2 Å. They end once the next is predicted to change the energy by under 0.02 eV, or 0.06 after the last that is allowed, and that change is added. A saddle whose first forces reach 0.15 eV/Å (rms) is also tested by a step off it, if any step is left. HSE06 takes its own such steps after the semilocal functional's, from that one's geometry and force constants wherever it has settled the cell.", "The remaining notes are on the crystal's structure and ground state.", "The gap in r²SCAN is typically 20 to 30% too narrow, by our tests."], "caution": "Some of these results are doubtful; see the notes after them.", "values": {"barrier_eV": 2.81, "path_crosses_the_crystal": "along a", "hops_calculated_in_DFT": [{"between": "N2 and N2", "length_Å": 3.14, "direction": "along a", "saddle_above_the_lowest_form_eV": 2.81}, {"between": "N2 and N1", "length_Å": 3.08, "direction": "along ⟨110⟩", "saddle_above_the_lowest_form_eV": 2.85}, {"between": "N2 and N2", "length_Å": 3.08, "direction": "in the bc plane", "saddle_above_the_lowest_form_eV": 2.95}, {"between": "N2 and N1", "length_Å": 3.21, "direction": "along ⟨110⟩", "saddle_above_the_lowest_form_eV": 3.06}, {"between": "N1 and N1", "length_Å": 3.14, "direction": "along a", "saddle_above_the_lowest_form_eV": 3.18}, {"between": "N2 and N1", "length_Å": 3.18, "saddle_above_the_lowest_form_eV": 3.28}, {"between": "N2 and N1", "length_Å": 3.07, "saddle_above_the_lowest_form_eV": 3.33}, {"between": "N1 and N1", "length_Å": 3.17, "direction": "in the bc plane", "saddle_above_the_lowest_form_eV": 3.65}], "energy_above_the_lowest_form_eV": {"N2": 0.0, "N1": 0.16}, "neighbours_of_the_moving_ion": {"at_the_limiting_saddle": "1 Ga at 1.84 Å and 4 Al at 2.21 to 2.33 Å", "nearest_other_atom_there": "N at 2.55 Å", "nearest_Ga_there_had_they_not_moved": "1.61 Å", "nearest_Ga_when_it_is_on_its_lattice_site": "2 at 1.94 Å"}, "by_the_learned_potential_alone": {"barrier_without_size_correction_eV": 4.32, "energies_along_the_limiting_hop_without_size_correction_eV": [0.0, 1.27, 3.18, 4.52, 3.26, 1.3, 0.0], "limiting_hop_bows_by_Å": 0.5}}, "structure": {"cell": {"a": 3.145, "b": 5.438, "c": 5.093}, "sites": [["Ga", "2a", 0, 0.1683, 0], ["Al", "2b", 0.5, 0.3342, 0.4995], ["N", "2a", 0, 0.1734, 0.385], ["N", "2b", 0.5, 0.3404, 0.8712]], "relaxed_in": "r²SCAN", "starting_structure": "an ordered model of a disordered alloy, made by putting other elements into a structure from the Materials Project or the Crystallography Open Database and relaxing it with the learned potential PET-OMat"}, "ground_state": {"method": "r²SCAN", "program": "dft", "energy_above_hull_meV_per_atom": 3, "magnetic_order": "none"}, "notes_on_the_results": {"notes": ["The supercell has 64 atoms and repeats every 9.8 Å, with the crystal's lattice held. The vacancy is made by removing N³⁻, against a uniform background charge, so no polaron goes with it. A real vacancy may take a lower charge than that. The lattice is r²SCAN's, and HSE06's own could give another barrier. The potential has no notion of charge, so its own energies may be those of another charge.", "As the potential relaxes it in this supercell, without DFT, the vacancy is lowest at N2. It is 0.11 eV higher at N1.", "The barrier isn't corrected for the strain between the defect and its periodic copies, which is often worth 0.1 eV. The potential's correction, from a cell of 256 atoms (14.9 Å), wasn't applied, since the potential is too far from HSE06 here. By a sum over point charges, the charge's interaction with its copies makes the barrier too high by about 1.5 eV divided by the static permittivity, which wasn't calculated.", "For comparison, r²SCAN by the DFT code puts the limiting saddle 2.78 eV above the same form of the vacancy, in the same supercell, where HSE06 has 2.81.", "On the vacancy and the saddle as r²SCAN had relaxed them, HSE06 found forces of 0.05 and 0.05 eV/Å (rms), so small that the gain from relaxing was only estimated.", "HSE06's barrier was sought only for the easiest path. In the semilocal functional, the easiest path takes 2.78 eV, and joining hops into one network in all three directions takes 3.06 eV, by a calculation that rests partly on structures which only the potential relaxed.", "The saddle that limits the potential's easiest path in the larger cell lies there at 3.84 eV, against 4.52 eV in the supercell. The potential's own barrier is rough, as any over 3 eV is, since a potential learns few cells that are so squeezed.", "In the supercell the potential has 4.52 eV for the saddle that limits its own easiest path, and on the same structures, with no atom moved, a second potential, PET-OMat, has 3.74 eV.", "The search follows a limited number of forms and hops, and can miss a lower path. Of 12 candidate hops, 8 were followed to a saddle."]}, "run_times": {"this_property": ["HSE06 single point, 12 runs: from 6 s (8 atoms, 45 k-points) to 30 s (63 atoms, 1 k-point, charged cell) on 16 vCPUs, summing to 4.4 min.", "r²SCAN single point, 75 runs: from 4 s (8 atoms, 45 k-points) to 21 s (63 atoms, 1 k-point, charged cell) on 4 vCPUs, summing to 16 min.", "The learned potential PET-MAD, relaxations and nudged elastic bands for a vacancy's hops (63 atoms, at least 8 paths, minima and saddles relaxed again with 255 atoms): 9.4 min on 16 vCPUs (AMD EPYC).", "The learned potential PET-MAD, finite-difference Hessian to precondition DFT's steps, 10 runs (63 atoms): 31 to 82 s each on 4 vCPUs, summing to 9.6 min.", "Together these used 5.4 vCPU-hours."]}}